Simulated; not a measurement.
{"formula": "CaPdZn2Ge", "space_group": "Imm2", "property": "relaxed structure and formation energy", "method": {"name": "r²SCAN", "program": "dft", "known_error": "On alloys and other crystals with few anions or none in our tests, it missed measured formation enthalpies by 0.05 eV per atom and volumes by 1.5% on average. Its competing phases and elements may have used any of our builds. Put on one zero, their energies agreed within 0.13 meV per atom in nine of ten, but about one magnetic run in fifty ended in another state."}, "notes": ["A learned potential took the relaxation's first steps, and DFT finished it. No distortion of lower symmetry was looked for, except any that an order of spins or orbitals brings, so the crystal may be unstable against one.", "The hull is built from a list of measured and predicted phases of these elements, in the same method. Most of those were relaxed by a learned potential and then loosely by DFT, which in a few left the potential's cell as it was.", "In our tests the cohesive energies of 22 transition metals missed by 0.4 eV per atom on average, and a compound carries its elements' errors in proportion.", "The states at the Fermi level are averaged over about 0.1 eV.", "A label such as Zn1 counts that element's sites, in the structure's order.", "Our list of phases has no other structure of this formula, so none was compared."], "values": {"formation_energy_eV_per_atom": -0.498, "energy_above_hull_meV_per_atom": 115, "cohesive_energy_eV_per_atom": 3.1, "band_gap_eV": 0.0, "states_at_fermi_level_per_eV_per_atom": 0.47, "unenhanced_sommerfeld_coefficient_mJ_per_K2_per_mol_of_atoms": 1.12, "density_g_per_cm3": 6.26, "volume_Å3_per_atom": 18.56, "magnetic_order": "none", "dimensions_of_bonding": 3, "is_polar": true, "nearest_neighbours_Å": {"Zn–Ge": 2.47, "Pd–Ge": 2.5, "Ca–Ge": 3.21}, "neighbours": {"Ca": "4 Ge at 3.21 Å, 8 Zn (4 at 3.23, 2 at 3.36 and 2 at 3.37 Å) and 4 Pd (2 at 3.28 and 2 at 3.45 Å)", "Pd": "2 Ge at 2.50 Å, 6 Zn (2 at 2.54 and 4 at 2.97 Å) and 4 Ca (2 at 3.28 and 2 at 3.45 Å)", "Zn1": "1 Ge at 2.47 Å, 2 Zn at 2.52 Å, 2 Pd at 2.54 Å and 4 Ca at 3.23 Å", "Zn2": "2 Ge at 2.52 Å, 2 Zn at 2.52 Å, 4 Pd at 2.97 Å and 4 Ca (2 at 3.36 and 2 at 3.37 Å)", "Ge": "3 Zn (1 at 2.47 and 2 at 2.52 Å), 2 Pd at 2.50 Å and 4 Ca at 3.21 Å"}, "lowest_mixture_of_other_formulas": [{"formula": "CaZnGe", "space_group": "P6_3/mmc", "share_of_atoms": 0.6, "formation_energy_eV_per_atom": -0.624, "structure_is_from": "the Materials Project"}, {"formula": "PdZn", "space_group": "P4/mmm", "share_of_atoms": 0.4, "formation_energy_eV_per_atom": -0.596, "structure_is_from": "the Materials Project"}], "energy_above_that_mixture_meV_per_atom": 115}, "structure": {"cell": {"a": 4.164, "b": 4.239, "c": 10.512}, "sites": [["Ca", "2a", 0, 0, 0], ["Pd", "2b", 0, 0.5, 0.2589], ["Zn", "2a", 0, 0, 0.62], ["Zn", "2b", 0, 0.5, 0.7504], ["Ge", "2a", 0, 0, 0.3851]], "relaxed_in": "r²SCAN", "before_relaxation": {"source": "a calculated one from the Alexandria database", "space_group": "Imm2", "cell": {"a": 4.221, "b": 4.287, "c": 10.581}, "sites": [["Ca", "2a", 0, 0, 0], ["Pd", "2b", 0, 0.5, 0.26], ["Zn", "2a", 0, 0, 0.6198], ["Zn", "2b", 0, 0.5, 0.7502], ["Ge", "2a", 0, 0, 0.3851]]}}, "notes_on_the_results": {"notes": ["The formation energy is relative to fcc Ca, fcc Pd (ferromagnetic in r²SCAN, unlike the real metal; the moments lower that metal by about 10 meV per Pd atom), hcp Zn and diamond Ge.", "No lower state came from starting with parallel or opposed spins."]}, "run_times": {"relaxation_and_ground_state": ["The learned potential PET-MAD, first guess at the structure, which DFT may not use (5 atoms): 10 s on 4 vCPUs (Intel Xeon).", "r²SCAN single point, 10 runs: from 10 s (5 atoms, 320 k-points, light settings) to 30 s (10 atoms, 160 k-points, spin-polarised, light settings) on 4 vCPUs (Intel Xeon), summing to 2.7 min.", "r²SCAN single point, 3 runs (10 atoms, spin-polarised, light settings): from 10 s to 14 s (both of those: 240 k-points) on 16 vCPUs, summing to 37 s.", "r²SCAN relaxation (5 atoms, 400 k-points, 5 steps): 27 s on 4 vCPUs (Intel Xeon).", "r²SCAN relaxation (5 atoms, 960 k-points, 5 steps): 10 s on 16 vCPUs (AMD EPYC).", "r²SCAN single point with band energies (5 atoms, 480 k-points, bands at 363 k-points): 33 s on 4 vCPUs (Intel Xeon).", "Together these used 28 vCPU-minutes."]}}